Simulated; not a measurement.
{"formula": "Fe2WO6", "space_group": "Pnnm", "property": "band gap and magnetic moments under pressure", "method": {"name": "r²SCAN+U (U = 2.5 eV on Fe and 3 eV on W), from cells of slightly less and more volume with the shape and atoms relaxed, at 0 K", "program": "dft", "known_error": "In our tests of r²SCAN on nine mostly stiff crystals without moments, the gap's dE/d ln V was on average 1.0 eV from the measured one and its dE/dP 7 meV per GPa, though a soft crystal's error per GPa can be many times that, and those tests say nothing of a magnet's slopes."}, "notes": ["The slopes leave out spin–orbit coupling, which can change them.", "The remaining notes are on the crystal's structure and ground state.", "In our tests on oxides, the gap in r²SCAN with a U missed measured ones by 0.5 eV on average, and was about as often too wide as too narrow.", "r²SCAN+U can choose the wrong magnetic order, or give one to a crystal that really has none."], "values": {"gap_slope_with_pressure_meV_per_GPa": -9.1, "gap_slope_with_log_volume_eV": 1.14, "least_direct_gap_slope_with_log_volume_eV": 1.14, "log_moment_slope_with_log_volume": 0.11, "hydrostatic_bulk_modulus_GPa": 125}, "structure": {"cell": {"a": 4.711, "b": 5.101, "c": 8.497}, "sites": [["Fe", "4e", 0, 0, 0.1923], ["W", "2c", 0, 0.5, 0], ["O", "4g", 0.1972, 0.1796, 0], ["O", "8h", 0.2298, 0.6577, 0.1639]], "relaxed_in": "r²SCAN+U (U = 2.5 eV on Fe and 3 eV on W)", "starting_structure": "a calculated one from the Alexandria database"}, "ground_state": {"method": "r²SCAN+U", "program": "dft", "energy_above_hull_meV_per_atom": 78, "band_gap_eV": 2.33, "band_gap_with_spin_orbit_eV": 2.31, "magnetic_order": "antiferromagnetic"}, "notes_on_the_results": {"notes": ["With 2% less and more volume (steps of 0.02 in ln V), and the shape and atoms relaxed, in the same magnetic order, the pressure changes by +2.57 and −2.43 GPa, which is a bulk modulus of 125 GPa. Each 1% of volume changes a by 0.73%, b by 0.23% and c by 0.04%.", "The r²SCAN+U gap changes by −24 meV when squeezed and by +21 meV when stretched, so dE/d ln V is 1.14 eV and dE/dP is −9.1 meV per GPa.", "The gap stays direct, so the least direct gap has nearly the same slope.", "The integral of the spin density's size, which is 0.99 μB per atom, changes by −0.22% when squeezed and by +0.21% when stretched, so d ln m/d ln V is 0.11.", "The remaining notes are on the crystal's structure and ground state.", "Another structure of this formula, a measured one (COD 2310464) in space group Pbcn, lies 68 meV per atom below the crystal."]}, "run_times": {"this_property": ["r²SCAN+U relaxation in a fixed cell, 6 runs (18 atoms, 180 k-points, spin-polarised): from 14 s (1 step) to 82 s (5 steps) on 16 vCPUs, summing to 4.0 min.", "r²SCAN+U single point with band energies, 3 runs (18 atoms, 180 k-points, bands at 54 k-points, spin-polarised): 16 to 50 s each on 16 vCPUs, summing to 94 s.", "Together these used 89 vCPU-minutes."]}}